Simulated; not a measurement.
{"formula": "CoO", "space_group": "R-3m", "property": "the thermal expansion, the Grüneisen parameter, and the volume and bulk modulus when warm", "method": {"name": "quasi-harmonic phonons, starting from the crystal as relaxed in r²SCAN+U (U = 2.3 eV on Co)", "program": "dft", "settings": {"functional": "PBEsol", "axes": false}, "run_in": "PBEsol", "in_general": "Phonons at a few wavevectors are calculated with the crystal pulled and pushed, after relaxing it in the chosen functional. Grüneisen's relation gives the expansion, at the volume of 0 K. Further anharmonicity and magnetic disorder are left out. For 50 simple crystals at 300 K, PBEsol and r²SCAN were typically 5–10% off measurement, and one time in ten a quarter off (Adachi, 2009; Corruccini and Gniewek, 1961; others). The DFT code gives the forces and stresses. Our own scripts take the compliance and the phonons by finite differences, and sum over the modes. Learned potentials, on structures that they relaxed, usually guide the choice of wavevectors and swelling."}, "structure": {"cell": {"a": 3.025, "c": 7.321}, "sites": [["Co", "3a", 0, 0, 0], ["O", "3b", 0, 0, 0.5]], "relaxed_in": "r²SCAN+U (U = 2.3 eV on Co)", "starting_structure": "a measured one from the Crystallography Open Database"}, "values": {"mean_linear_thermal_expansion_at_300_K_by_PBEsol_in_10⁻⁶/K": null, "mean_linear_thermal_expansion_from_300_to_1000_K_by_PBEsol_in_10⁻⁶/K": null, "mean_Grüneisen_parameter_at_300_K_by_PBEsol": null, "thermal_pressure_coefficient_at_300_K_by_PBEsol_in_MPa/K": null, "Reuss_bulk_modulus_at_300_K_by_PBEsol_in_GPa": null, "heat_capacity_at_constant_pressure_at_300_K_by_PBEsol_in_J/(K·mol_of_atoms)": null, "volume_at_300_K_with_vibrations_by_PBEsol_in_Å³_per_atom": null, "mean_linear_thermal_expansion_at_300_K_in_the_full_quasi-harmonic_approximation_by_PBEsol_in_10⁻⁶/K": null, "share_of_the_positive_part_of_the_expansion_at_300_K_that_modes_with_a_negative_Grüneisen_parameter_cancel_by_PBEsol_in_%": null}, "notes_on_the_results": {"notes": ["Thermal expansion, quasi-harmonic to first order, in the DFT code with PBEsol, after relaxing the crystal again in that method, to 8.73 Å³ per atom (10% less than in r²SCAN+U) and space group R-3m. There it has lost its gap, so it is in another electronic state. Its largest moment there is 2.27 μB, where r²SCAN+U gave 2.59. The expansion isn't settled, since that state's volume is 10% smaller than the ground state's, so its expansion would be another crystal's.", "Structure in PBEsol: {\"group\": \"R-3m\", \"cell\": {\"a\": 2.747, \"c\": 8.013}, \"sites\": [[\"Co\", \"3a\", 0, 0, 0], [\"O\", \"3b\", 0, 0, 0.5]]} Neighbours: Co has 6 O at 2.07 Å and 6 Co at 2.75 Å [CoO₆ octahedron, angles 83 to 97°]. O has 6 Co at 2.07 Å."]}, "run_times": {"this_calculation": ["PBEsol single point (4 atoms, 256 k-points, spin-polarised): 8 s on 4 vCPUs (Intel Xeon).", "PBEsol relaxation, 2 runs (4 atoms, spin-polarised): 83 s (1,323 k-points, 4 steps) and 92 s (864 k-points, 9 steps) on 4 vCPUs (Intel Xeon).", "PBEsol relaxation (4 atoms, 6,250 k-points, spin-polarised, 4 steps): 79 s on 16 vCPUs (Intel Xeon).", "Together these used 33 vCPU-minutes."]}}